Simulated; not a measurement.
{"formula": "MgV2Se4", "space_group": "C2/m", "property": "infrared spectrum", "method": {"name": "r²SCAN, from the harmonic vibrations at Γ and the Born charges, with those charges from Berry phases, and with the electronic permittivity in PBEsol+U (U = 2.4 eV on V)", "program": "dft", "known_error": "In our tests of r²SCAN on 200 measured infrared and Raman lines of 41 crystals, half of the frequencies were within 1.6% and nine in ten within 7%, soft ones worst, but no intensity was compared with a measurement; none of those tests was on a magnet."}, "notes": ["By symmetry, the optical modes are 6Ag + 3Bg, seen in Raman spectra alone; and 3Au + 6Bu, seen in infrared spectra alone.", "Only a few kinds of bond are examined in naming a mode's motion, so it may also stretch others.", "The lines are at their harmonic, transverse frequencies. Stability away from Γ wasn't calculated. Intensities are areas, averaged over directions and for a mole of the formula as it's written. A relative one has the largest as 100, and is null where symmetry forbids the line. Brackets give the direction of the field that is absorbed. Only the main shares of the kinetic energy are given.", "The remaining notes are on the crystal's structure and ground state.", "r²SCAN can choose the wrong magnetic order, or give one to a crystal that really has none."], "caution": "Some of these results are doubtful; see the notes after them.", "structure": {"cell": {"a": 13.699, "b": 3.697, "c": 6.237, "beta": 114.32}, "sites": [["Mg", "2a", 0, 0, 0], ["V", "4i", 0.2555, 0, 0.2953], ["Se", "4i", 0.1223, 0, 0.4679], ["Se", "4i", 0.3565, 0, 0.0115]], "relaxed_in": "r²SCAN", "starting_structure": "a calculated one from the Alexandria database"}, "values": {"infrared_active_lines": 9, "strongest_line_cm-1": 257, "its_intensity_km_per_mol": 546, "total_intensity_km_per_mol": 1224, "highest_polar_longitudinal_frequency_cm-1": 321, "lines": [{"frequency_cm-1": 117, "symmetry": "Bg", "relative_intensity": null, "raman_active": true, "kinetic_energy": "Se 79%, V 21%"}, {"frequency_cm-1": 119, "symmetry": "Ag", "relative_intensity": null, "raman_active": true, "kinetic_energy": "Se 80%, V 20%"}, {"frequency_cm-1": 124, "symmetry": "Au (∥ b)", "relative_intensity": 0, "raman_active": false, "kinetic_energy": "Se 67%, Mg 27%"}, {"frequency_cm-1": 132, "symmetry": "Bu (⊥ b)", "relative_intensity": 2, "raman_active": false, "kinetic_energy": "Se 88%"}, {"frequency_cm-1": 143, "symmetry": "Ag", "relative_intensity": null, "raman_active": true, "kinetic_energy": "Se 92%"}, {"frequency_cm-1": 149, "symmetry": "Bg", "relative_intensity": null, "raman_active": true, "kinetic_energy": "Se 100%"}, {"frequency_cm-1": 167, "symmetry": "Bu (⊥ b)", "relative_intensity": 9, "raman_active": false, "kinetic_energy": "Se 72%, Mg 19%"}, {"frequency_cm-1": 179, "symmetry": "Ag", "relative_intensity": null, "raman_active": true, "kinetic_energy": "Se 88%"}, {"frequency_cm-1": 188, "symmetry": "Au (∥ b)", "relative_intensity": 45, "raman_active": false, "kinetic_energy": "Mg 63%, Se 33%"}, {"frequency_cm-1": 196, "symmetry": "Ag", "relative_intensity": null, "raman_active": true, "kinetic_energy": "Se 93%"}, {"frequency_cm-1": 197, "symmetry": "Bu (⊥ b)", "relative_intensity": 22, "raman_active": false, "kinetic_energy": "Mg 45%, V 29%, Se 25%"}, {"frequency_cm-1": 224, "symmetry": "Au (∥ b)", "relative_intensity": 12, "raman_active": false, "kinetic_energy": "V 67%, Se 29%", "motion": "stretches V–Se"}, {"frequency_cm-1": 231, "symmetry": "Bg", "relative_intensity": null, "raman_active": true, "kinetic_energy": "V 79%, Se 21%", "motion": "stretches V–Se"}, {"frequency_cm-1": 235, "symmetry": "Bu (⊥ b)", "relative_intensity": 33, "raman_active": false, "kinetic_energy": "Mg 37%, V 35%, Se 28%", "motion": "stretches V–Se"}, {"frequency_cm-1": 238, "symmetry": "Ag", "relative_intensity": null, "raman_active": true, "kinetic_energy": "V 64%, Se 36%", "motion": "stretches V–Se"}, {"frequency_cm-1": 257, "symmetry": "Bu (⊥ b)", "relative_intensity": 100, "raman_active": false, "kinetic_energy": "Mg 67%, Se 24%"}, {"frequency_cm-1": 279, "symmetry": "Ag", "relative_intensity": null, "raman_active": true, "kinetic_energy": "V 88%", "motion": "stretches V–Se"}, {"frequency_cm-1": 320, "symmetry": "Bu (⊥ b)", "relative_intensity": 2, "raman_active": false, "kinetic_energy": "V 66%, Se 20%", "motion": "stretches V–Se"}]}, "ground_state": {"method": "r²SCAN", "program": "dft", "energy_above_hull_meV_per_atom": 11, "magnetic_order": "ferromagnetic"}, "notes_on_the_results": {"notes": ["HSE06 gave no electronic permittivity. The electrons, or their response, did not reach self-consistency. So PBEsol stood in for HSE06, with a U of 2.4 eV on V. In our tests PBEsol+U's value was 8 to 34% above HSE06's in seven magnets, and 81% in one with a narrow gap, so it doesn't compare well with another crystal's in HSE06.", "The Born charges, as means over directions and each element's atoms, are 2.51 for Mg, 0.79 for V and −1.02 for Se. A line's dipole needn't follow from the mean Born charges, since their principal values run from 1.43 to 3.84 for Mg, from 0.53 to 1.19 for V and from −1.93 to 0.27 for Se.", "The remaining notes are on the crystal's structure and ground state.", "Without a U, the gap in r²SCAN of a compound with moments on an open d shell can be several times too narrow."]}, "run_times": {"this_property": ["r²SCAN finite-difference Γ-point phonons with their ground state (7 atoms, 288 k-points, spin-polarised): 1.8 min on 16 vCPUs (AMD EPYC).", "r²SCAN single point with Berry-phase polarisation, 15 runs (7 atoms, 600 k-points, spin-polarised): 15 to 74 s each on 16 vCPUs, summing to 9.1 min.", "HSE06 single point (7 atoms, 60 k-points, spin-polarised): 29 s on 16 vCPUs (Intel Xeon).", "HSE06 DFPT permittivity and Born charges with their ground state, stopped by an error, 2 runs (7 atoms, 60 k-points, spin-polarised): 16 to 20 min each on 32 vCPUs (Intel Xeon).", "PBEsol+U single point, 13 runs (7 atoms, spin-polarised): from 7 s (36 k-points, light settings) to 29 s (288 k-points) on 4 vCPUs (Intel Xeon), summing to 3.0 min.", "PBEsol+U search for the lowest filling of the orbitals, 2 runs (7 atoms, 16 k-points, spin-polarised, light settings): 5 to 7 s each on 4 vCPUs (Intel Xeon).", "PBEsol+U single point with band energies (7 atoms, 288 k-points, bands at 284 k-points, spin-polarised): 14 s on 16 vCPUs (AMD EPYC).", "PBEsol+U single point with band energies, 3 runs (7 atoms, 288 k-points, spin-polarised): from 28 s (bands at 15 k-points) to 35 s (bands at 52 k-points) on 4 vCPUs (Intel Xeon), summing to 95 s.", "PBEsol+U DFPT permittivity and Born charges with their ground state (7 atoms, 288 k-points, 600-point k-mesh for the density and further k-points of its own for the field's response, spin-polarised): 5.4 min on 16 vCPUs (Intel Xeon).", "Together these used 24 vCPU-hours."]}}